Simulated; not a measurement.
{"formula": "LaPdAg2", "space_group": "Cmcm", "property": "orbital make-up of the electronic states", "method": {"name": "r²SCAN, with Löwdin's projections of the states", "program": "our DFT code", "known_error": "In our tests on 61 crystals, our DFT code and VASP agreed within 0.05 eV on a centre and 1 point on a share nine times in ten, but another choice of orbitals often changes a share by 10 to 60% of itself, and typically moves a centre by 0.1 eV, or by 0.3 for an early metal's d and 0.7 for a metal's p."}, "notes": ["Our DFT code projects the states on free atoms' orbitals, made orthogonal by Löwdin's method, and our own script averages over energy, so counts and shares are approximate.", "A shell's centre is the mean energy of the middle 80% of its filled states, over all its element's atoms, and its marks are the means around their 10% and 90% points. Its count includes its share of the bonds, so a formally empty shell has one too.", "Energies are from the Fermi level, and states are counted down to −12 eV, or −17 for La 5d. A shell may have gaps between its marks, so its centre is a mean and needn't be a level. Weight in a distant band can pull a mark far out, and the centre too.", "Densities of states are of both spins, and are converged to about 5%, except beside narrow peaks and in dips. Those at the Fermi level are averaged over about 0.1 eV, so beside a steep edge they take in its tail.", "The rest of the states lies in shells that aren't named, such as most elements' outer s, or in no orbital, as between the atoms. Most metals' empty p shells aren't projected on, so their neighbours' counts and shares take in part of that weight.", "The d shell of La is wide enough to take in part of the neighbours' states, so its weight in the filled states and at the Fermi level can be too high.", "The f shell of La is empty in the free atom, so its count is mixed in from other states, and its weight in the filled states and at the Fermi level depends much on the projection."], "values": {"filled_shells": {"La 5d": {"electrons_per_atom": 2.2, "centre_eV": -2.43, "lower_mark_eV": -5.4, "upper_mark_eV": -0.3}, "La 4f": {"electrons_per_atom": 0.2, "centre_eV": -2.42, "lower_mark_eV": -5.2, "upper_mark_eV": -0.2}, "Pd 4d": {"electrons_per_atom": 9.4, "centre_eV": -2.9, "lower_mark_eV": -4.9, "upper_mark_eV": -1.9}, "Ag 4d": {"electrons_per_atom": 9.8, "centre_eV": -4.92, "lower_mark_eV": -5.6, "upper_mark_eV": -3.5}}, "states_at_the_fermi_level_per_eV_per_atom": 0.39, "mean_states_per_eV_per_atom_in_ranges_from_the_fermi_level": {"−1.5 to 0 eV": 0.45, "−0.3 to 0 eV": 0.4, "0 to 0.3 eV": 0.45, "0 to 1.5 eV": 0.61}, "shares_at_the_fermi_level_percent": {"La 5d": 45, "Pd 4d": 8, "La 4f": 5, "Ag 4d": 4, "the rest": 37}, "states_at_the_fermi_level_per_eV_per_atom_of_its_element": {"La 5d": 0.71, "La 4f": 0.081, "Pd 4d": 0.13, "Ag 4d": 0.035}}, "structure": {"cell": {"a": 4.466, "b": 10.046, "c": 7.696}, "sites": [["La", "4c", 0, 0.0753, 0.25], ["Pd", "4c", 0, 0.7877, 0.25], ["Ag", "8f", 0, 0.3646, 0.0557]], "relaxed_in": "r²SCAN", "starting_structure": "a calculated one from the Open Quantum Materials Database"}, "ground_state": {"method": "r²SCAN", "program": "our DFT code", "energy_above_hull_meV_per_atom": 8, "magnetic_order": "none"}, "notes_on_the_results": {"notes": ["Within 1.5 eV of the Fermi level the density of states, per eV and atom and averaged over about 0.1 eV, is highest (0.94) at the upper end of that range. Within 1.5 eV of the Fermi level it is lowest (0.37) at −0.95 eV."]}, "run_times": {"this_property": ["Our DFT code, r²SCAN single point with density of states (8 atoms, 405 k-points, 2,304-point k-mesh for the density of states): 28 s on 16 vCPUs (AMD EPYC)."]}}